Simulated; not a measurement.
{"formula": "CrF5", "space_group": "C2/c", "property": "refractive index and optical absorption", "method": {"name": "r²SCAN+U+rVV10 by independent particles, moved to HSE06's gap, without excitons, local fields, phonons or spin–orbit coupling", "program": "dft", "known_error": "We have no test on magnets, and in our tests on 54 other crystals with direct gaps over 1.2 eV, it missed the refractive index measured below the gap by 3% on average."}, "notes": ["The onsets share the error of HSE06's gap. In our tests on 44 magnetic insulators of 3d metals, HSE06 missed the measured gap, mostly an edge of absorption, by 0.7 eV on average, and was usually too wide.", "Coordinates of k are in the reciprocal axes of the conventional cell.", "The remaining notes are on the crystal's structure and ground state.", "In our tests on five chlorides and bromides, the gap in r²SCAN with a U was up to 1.5 eV too narrow. We have tested no fluoride, whose gap may be several eV too narrow.", "r²SCAN+U+rVV10 can choose the wrong magnetic order, or give one to a crystal that really has none."], "caution": "Some of these results are doubtful; see the notes after them.", "values": {"refractive_index_at_long_wavelengths": 1.9, "electronic_permittivity": 3.62, "refractive_index_at_589_nm": 2.01, "refractive_index_at_589_nm_by_polarisation": {"at 42° from c": 1.81, "along b": 2.09, "at 22° from a": 2.13}, "birefringence_at_long_wavelengths": 0.274, "birefringence_at_589_nm": 0.326, "abbe_number": null, "onset_of_direct_absorption_at_1_per_μm_eV": 2.5, "onset_above_band_gap_eV": 0.16, "onset_of_direct_absorption_at_10_per_μm_eV": 2.66, "direct_absorption_at_589_nm_per_μm": 0, "efficiency_of_an_ideal_solar_cell_0.5_μm_thick_by_direct_absorption_percent": 8.6}, "structure": {"cell": {"a": 4.994, "b": 8.975, "c": 6.844, "beta": 109.12}, "sites": [["Cr", "4c", 0.25, 0.25, 0], ["F", "4e", 0, 0.6723, 0.25], ["F", "8f", 0.0254, 0.1551, 0.4561], ["F", "8f", 0.1781, 0.4, 0.1317]], "relaxed_in": "r²SCAN+U+rVV10 (U = 1 eV on Cr)", "starting_structure": "a calculated one from the Materials Project"}, "ground_state": {"method": "r²SCAN+U+rVV10", "program": "dft", "energy_above_hull_meV_per_atom": 57, "magnetic_order": "ferromagnetic", "kind_of_order_is_decided_in_this_method": false}, "notes_on_the_results": {"notes": ["Every transition is moved up by 1.70 eV, which makes the least direct gap 2.48 eV, as in HSE06. The band gap in HSE06 is 2.34 eV, and without phonons nothing is absorbed between the two.", "The transition across r²SCAN+U+rVV10's least direct gap, at a point near k = (0, 0.6, 0), is forbidden or nearly so: its Kane energy 2|p|²/m is under 0.01 eV. No transition at that point up to 3.0 eV higher has a mean Kane energy of 1 eV.", "Some polarisation reaches 1 per μm at 2.48 eV, and at 2.56 eV all of them do, a spread of 0.08 eV. The first polarisation lies at 4° from a and the last perpendicular to the ab plane, 86° apart.", "Up to 9 eV, the mean ε₂, smoothed by 0.1 eV, has 6 peaks, of which the lowest in energy and the most prominent are 0.86 at 2.7 eV, 5.2 at 4.5 eV, 4.9 at 5.4 eV and 3.0 at 8.1 eV.", "The mean index rises by 0.1962 from 656 to 486 nm, for an Abbe number of 5.2, which doesn't count, since the crystal absorbs at or near those wavelengths.", "Sunlight (AM1.5G) offers 8.4 mA/cm² above the band gap of 2.34 eV, of which a film 500 nm thick on a mirror, with no reflection at its front, absorbs 4.6 by direct transitions. With only the radiative loss of a perfect absorber with that gap, a film's efficiency would be 8.6%. That is as uncertain as the absorption near the edge.", "The shift exceeds the gap that it corrects, so the strength of the absorption near the edge is uncertain. Where that absorption is strong, the index is uncertain too, even at long wavelengths. In a magnet one shift for all transitions is crude, and those within an ion's own shell, which colour many such crystals, are missing. Local fields would lower the index and the absorption most for light polarised perpendicular to its chains.", "The remaining notes are on the crystal's structure and ground state.", "The crystal's relaxation began in space group P2_1/c with 24 atoms in the primitive cell, and ended within 0.03 Å of the higher symmetry of space group C2/c.", "The crystal lies 57 meV per atom above another structure of this formula, one from the Materials Project in space group Pbcm.", "The magnetic order is undecided, since the lowest states are too close to rank with confidence.", "The gap depends on the order: in r²SCAN+U+rVV10 and on the same k-points, another state, with opposed spins and no net moment, has a gap that is 0.08 eV wider."]}, "run_times": {"this_property": ["HSE06 single point with band energies (12 atoms, 45 k-points, bands at 6 k-points, spin-polarised): 39 s on 16 vCPUs (Intel Xeon).", "r²SCAN+U+rVV10 single point with independent-particle optics (12 atoms, 320 k-points, 160-point k-mesh for the optics, 94 bands, k·p interpolation between the k-points, spin-polarised): 2.1 min on 16 vCPUs (Intel Xeon).", "r²SCAN+U+rVV10 single point with independent-particle optics (12 atoms, 320 k-points, 1 k-point for the optics, 26 empty bands, spin-polarised): 34 s on 16 vCPUs (Intel Xeon).", "Together these used 53 vCPU-minutes."]}}